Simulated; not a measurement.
{"formula": "NaFe(SO4)F", "space_group": "C2/c", "property": "phonon spectrum", "method": {"name": "harmonic phonons by finite displacements in r²SCAN+U", "program": "Our DFT code for the forces and phonopy 4.13 for the interpolation, with our own scripts for the force constants and sums", "known_error": "In our tests of r²SCAN, 11 of 136 crystals with a measured structure had an imaginary mode, and in 7 crystals whose lowest mode was at 20i to 73i cm⁻¹, VASP's lay within 9 cm⁻¹ of it."}, "notes": ["The force constants are from frozen waves at 6 distinct wavevectors, on a superlattice that is at least 10 Å across.", "The LO–TO splitting is from Born charges and ε∞ found by perturbation theory in our DFT code with PBEsol+U, on the crystal as relaxed in PBEsol+U, with a U of 3.5 eV on Fe, so the longitudinal modes and the highest frequency are less sure than the rest.", "The optical frequencies at Γ are without the shift of the longitudinal modes.", "The zone's boundary is listed only where a wave doubles the cell.", "The dispersion's lines are in the reciprocal axes of the conventional cell, and run from Γ up to the wave that doubles the primitive cell. A point with * is interpolated, which is least sure for the lowest branches, and can make a real mode imaginary. At ζ = 0 the longitudinal modes have their shift for that direction. A mode with * that lies below the lowest calculated one may be the interpolation's own error.", "A negative frequency is an imaginary one.", "Wavevectors q are in the reciprocal axes of the conventional cell. After ≡ comes the shortest equivalent one.", "The remaining notes are on the crystal's structure and ground state.", "In our tests on oxides, the gap in r²SCAN with a U missed measured ones by 0.5 eV on average, and was about as often too wide as too narrow.", "r²SCAN+U can choose the wrong magnetic order, or give one to a crystal that really has none."], "caution": "Some of these results are doubtful; see the notes after them.", "values": {"has_imaginary_modes": true, "most_imaginary_frequency_cm-1": -45, "most_imaginary_at": "q = (1, 0, 0) ≡ (0, 1, 0)", "highest_frequency_cm-1": 1188, "optical_frequencies_at_gamma_cm-1": [-26, -25, 102, 106, 114, 122, 124, 136, 154, 163, 174, 188, 190, 193, 204, 205, 220, 223, 226, 238, 244, 249, 291, 336, 404, 431, 447, 472, 475, 486, 516, 593, 612, 614, 614, 620, 622, 981, 983, 1079, 1081, 1085, 1091, 1100, 1146], "highest_longitudinal_frequency_at_gamma_cm-1": 1188, "frequencies_at_zone_boundary_cm-1": {"q = (1, 0, 0) ≡ (0, 1, 0)": [-45, -12, 85, 90, 92, 104, 117, 127, 134, 152, 153, 154, 158, 163, 180, 185, 191, 191, 206, 210, 228, 237, 241, 252, 252, 299, 342, 412, 431, 436, 481, 485, 492, 515, 592, 612, 615, 616, 622, 622, 979, 982, 1083, 1084, 1106, 1112, 1119, 1180], "q = (1/2, 1/2, 0)": [-31, -20, 66, 85, 101, 108, 128, 133, 134, 137, 150, 156, 157, 167, 176, 177, 182, 191, 200, 206, 218, 224, 240, 254, 272, 307, 347, 411, 431, 435, 468, 481, 495, 518, 600, 609, 611, 619, 624, 626, 981, 982, 1076, 1090, 1105, 1107, 1113, 1184], "q = (1/2, 1/2, 1/2)": [30, 33, 71, 93, 106, 113, 126, 130, 138, 144, 144, 157, 158, 163, 166, 175, 191, 191, 203, 213, 235, 237, 245, 247, 270, 273, 362, 371, 431, 436, 475, 475, 520, 521, 592, 612, 612, 618, 624, 628, 980, 982, 1074, 1088, 1097, 1099, 1130, 1175], "q = (0, 0, 1/2)": [32, 32, 64, 64, 82, 82, 116, 116, 133, 133, 155, 155, 159, 159, 181, 181, 199, 199, 219, 219, 227, 227, 251, 251, 269, 269, 357, 357, 438, 438, 478, 478, 522, 522, 610, 610, 613, 613, 622, 622, 982, 982, 1081, 1081, 1093, 1093, 1162, 1162], "q = (1, 0, 1/2) ≡ (0, 1, 1/2)": [33, 33, 102, 102, 107, 107, 121, 121, 132, 132, 157, 157, 162, 162, 181, 181, 191, 191, 210, 210, 225, 225, 249, 249, 280, 280, 363, 363, 432, 432, 476, 476, 517, 517, 602, 602, 616, 616, 622, 622, 981, 981, 1083, 1083, 1106, 1106, 1151, 1151]}, "dispersion_cm-1": {"(ζ, 0, 0)": {"ζ = 0": [-26, -25, 0, 0, 0, 102, 106, 114, 124, 124, 137, 154, 173, 178, 188, 190, 201, 204, 205, 220, 226, 238, 244, 248, 290, 291, 336, 404, 431, 447, 472, 475, 486, 516, 598, 612, 614, 614, 620, 626, 981, 983, 1081, 1083, 1085, 1100, 1146, 1178], "ζ = 1/2*": [-39, 20, 61, 77, 100, 104, 117, 123, 140, 141, 143, 148, 159, 166, 177, 184, 185, 194, 221, 224, 228, 239, 244, 245, 251, 295, 340, 409, 433, 434, 469, 481, 496, 518, 600, 601, 616, 619, 621, 626, 980, 981, 1080, 1087, 1104, 1113, 1125, 1171], "ζ = 1": [-45, -12, 85, 90, 92, 104, 117, 127, 134, 152, 153, 154, 158, 163, 180, 185, 191, 191, 206, 210, 228, 237, 241, 252, 252, 299, 342, 412, 431, 436, 481, 485, 492, 515, 592, 612, 615, 616, 622, 622, 979, 982, 1083, 1084, 1106, 1112, 1119, 1180]}, "(0, ζ, 0)": {"ζ = 0": [-26, -25, 0, 0, 0, 102, 106, 114, 122, 124, 136, 154, 163, 174, 190, 193, 197, 204, 212, 220, 223, 226, 244, 249, 262, 324, 336, 426, 431, 447, 472, 475, 487, 516, 593, 614, 614, 619, 620, 622, 982, 983, 1079, 1081, 1085, 1091, 1146, 1188], "ζ = 5/12*": [-51, -19, 33, 53, 99, 101, 114, 119, 127, 135, 140, 154, 167, 169, 181, 184, 189, 196, 198, 211, 223, 233, 237, 251, 275, 306, 352, 419, 431, 442, 477, 477, 488, 515, 591, 612, 615, 618, 620, 627, 980, 984, 1075, 1082, 1092, 1106, 1134, 1186], "ζ = 1/2*": [-51, -23, 40, 61, 100, 114, 116, 125, 125, 138, 147, 153, 165, 169, 174, 181, 190, 194, 196, 208, 224, 234, 238, 252, 273, 304, 352, 417, 431, 441, 478, 479, 489, 515, 591, 612, 615, 617, 620, 627, 980, 983, 1075, 1083, 1095, 1109, 1130, 1185], "ζ = 1": [-45, -12, 85, 90, 92, 104, 117, 127, 134, 152, 153, 154, 158, 163, 180, 185, 191, 191, 206, 210, 228, 237, 241, 252, 252, 299, 342, 412, 431, 436, 481, 485, 492, 515, 592, 612, 615, 616, 622, 622, 979, 982, 1083, 1084, 1106, 1112, 1119, 1180]}, "(0, 0, ζ)": {"ζ = 0": [-26, 0, 0, 0, 66, 102, 106, 114, 123, 124, 144, 154, 166, 177, 188, 190, 204, 205, 211, 220, 226, 232, 238, 244, 257, 291, 336, 404, 431, 447, 472, 475, 486, 546, 608, 612, 614, 614, 620, 622, 981, 983, 1081, 1081, 1085, 1100, 1146, 1171], "ζ = 1/4*": [-17, 36, 38, 55, 77, 96, 98, 114, 123, 137, 148, 150, 166, 176, 177, 187, 200, 205, 214, 219, 224, 232, 245, 248, 259, 285, 341, 385, 433, 443, 473, 484, 495, 540, 608, 611, 613, 614, 621, 622, 981, 983, 1081, 1081, 1087, 1098, 1152, 1169], "ζ = 1/2": [32, 32, 64, 64, 82, 82, 116, 116, 133, 133, 155, 155, 159, 159, 181, 181, 199, 199, 219, 219, 227, 227, 251, 251, 269, 269, 357, 357, 438, 438, 478, 478, 522, 522, 610, 610, 613, 613, 622, 622, 982, 982, 1081, 1081, 1093, 1093, 1162, 1162]}}, "density_of_states": {"bin_width_cm-1": 100, "percent_of_modes": [8, 28, 16, 4, 10, 5, 11, 0, 0, 4, 6, 7], "percent_imaginary": 1.7}, "mean_frequency_cm-1": null, "zero_point_energy_meV_per_atom": null, "vibrational_entropy_J_per_K_mol_atoms": null, "isochoric_heat_capacity_J_per_K_mol_atoms": null}, "structure": {"cell": {"a": 6.648, "b": 8.714, "c": 7.199, "beta": 113.34}, "sites": [["Na", "4e", 0, 0.3389, 0.25], ["Fe", "4a", 0, 0, 0], ["S", "4e", 0, 0.6814, 0.25], ["O", "8f", 0.1107, 0.2208, 0.6495], ["O", "8f", 0.1615, 0.419, 0.9031], ["F", "4e", 0, 0.0881, 0.25]], "relaxed_in": "r²SCAN+U (U = 2.5 eV on Fe)", "starting_structure": "a calculated one from the Materials Project"}, "ground_state": {"method": "r²SCAN+U", "program": "our DFT code", "energy_above_hull_meV_per_atom": 0, "magnetic_order": "antiferromagnetic"}, "notes_on_the_results": {"notes": ["There are imaginary modes at 3 of the 6 wavevectors that were calculated. The lowest calculated mode is 45i cm⁻¹ at the zone-boundary point q = (1, 0, 0) ≡ (0, 1, 0). It has 82% of its kinetic energy on Na and 12% on O, and moves the atoms mostly along c. Na moves furthest. So the crystal would distort at 0 K, unless zero-point motion prevents it. Heat can make such a structure stable, which harmonic phonons can't show.", "The sums over the modes don't count as values, since they need every mode to be real. With every imaginary mode, which is 1.7% of all, taken as a real one of the same size, the sums over the zone give a mean frequency of 419 cm⁻¹, a zero-point energy of 78.0 meV per atom, and at 298 K an entropy of 21.8 and a heat capacity of 17.8 J/(K·mol of atoms). The lowest gap in the spectrum runs from 324 to 336 cm⁻¹.", "The forces are those of its calculated antiferromagnetic order at 0 K."]}, "run_times": {"this_property": ["Our DFT code, r²SCAN+U single point, 121 runs (spin-polarised): from 16 s (32 atoms, 32 k-points) to 58 s (64 atoms, 16 k-points) on 16 vCPUs, summing to 70 min.", "Our DFT code, PBEsol+U single point, 2 runs (32 atoms, 24 k-points, spin-polarised): 18 to 20 s each on 4 vCPUs (AMD EPYC).", "Our DFT code, PBEsol+U single point (32 atoms, 120 k-points, spin-polarised): 21 s on 16 vCPUs (AMD EPYC).", "Our DFT code, PBEsol+U search for the lowest filling of the orbitals (32 atoms, 8 k-points, spin-polarised, light settings): 60 s on 4 vCPUs (AMD EPYC).", "Our DFT code, PBEsol+U relaxation (32 atoms, 24 k-points, spin-polarised, 6 steps): 21 s on 16 vCPUs (AMD EPYC).", "Our DFT code, PBEsol+U single point with band energies, 2 runs (32 atoms, 120 k-points, spin-polarised): 23 s (bands at 10 k-points) and 60 s (bands at 87 k-points) on 16 vCPUs.", "Our DFT code, PBEsol+U DFPT permittivity and Born charges with their ground state (32 atoms, 24 k-points, further k-points of its own for the field's response, spin-polarised): 2.4 min on 16 vCPUs (AMD EPYC).", "phonopy, phonon spectrum and thermal properties from given force constants (16 atoms): 7 s on 4 vCPUs (AMD EPYC).", "phonopy, phonon density of states from given force constants (16 atoms): 3 s on 4 vCPUs (AMD EPYC).", "phonopy, phonon dispersion from given force constants (16 atoms): 2 s on 4 vCPUs (AMD EPYC).", "Together these used 20 vCPU-hours."]}}